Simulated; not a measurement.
{"formula": "BaPt3GaSi", "space_group": "Cmcm", "property": "orbital make-up of the electronic states", "method": {"name": "r²SCAN, with Löwdin's projections of the states", "program": "our DFT code", "known_error": "In our tests on 61 crystals, our DFT code and VASP agreed within 0.05 eV on a centre and 1 point on a share nine times in ten, but another choice of orbitals often changes a share by 10 to 60% of itself, and typically moves a centre by 0.1 eV, or by 0.3 for an early metal's d and 0.7 for a metal's p."}, "notes": ["Our DFT code projects the states on free atoms' orbitals, made orthogonal by Löwdin's method, and our own script averages over energy, so counts and shares are approximate.", "A shell's centre is the mean energy of the middle 80% of its filled states, over all its element's atoms, and its marks are the means around their 10% and 90% points. Its count includes its share of the bonds, so a formally empty shell has one too.", "Energies are from the Fermi level, and states are counted down to −12 eV, or −17 for Ba 5p, Ga 4s, Ga 4p and Si 3p. A shell may have gaps between its marks, so its centre is a mean and needn't be a level. Weight in a distant band can pull a mark far out, and the centre too.", "Densities of states are of both spins, and are converged to about 5%, except beside narrow peaks and in dips. Those at the Fermi level are averaged over about 0.1 eV, so beside a steep edge they take in its tail.", "The rest of the states lies in shells that aren't named, such as most elements' outer s, or in no orbital, as between the atoms. Most metals' empty p shells aren't projected on, so their neighbours' counts and shares take in part of that weight.", "The empty d shell of Ba is projected on for the shares, and not for the counts.", "The d shell of Ba is wide enough to take in part of the neighbours' states, so its weight at the Fermi level can be too high.", "These states are calculated without spin–orbit coupling, which would split Ba 5p and Pt 5d."], "structure": {"cell": {"a": 5.818, "b": 14.162, "c": 6.445}, "sites": [["Ba", "4c", 0, 0.2503, 0.25], ["Pt", "4c", 0, 0.7347, 0.25], ["Pt", "8e", 0.2523, 0, 0], ["Ga", "4c", 0, 0.9092, 0.25], ["Si", "4c", 0, 0.5707, 0.25]], "relaxed_in": "r²SCAN", "starting_structure": "a calculated one from the Alexandria database"}, "values": {"filled_shells": {"Ba 5p": {"electrons_per_atom": 6.0, "centre_eV": -13.61, "lower_mark_eV": -13.9, "upper_mark_eV": -12.7}, "Pt 5d": {"electrons_per_atom": 9.1, "centre_eV": -3.67, "lower_mark_eV": -5.7, "upper_mark_eV": -2.4}, "Ga 4s": {"electrons_per_atom": 1.4, "centre_eV": -6.92, "lower_mark_eV": -8.5, "upper_mark_eV": -1.9}, "Ga 4p": {"electrons_per_atom": 2.3, "centre_eV": -3.42, "lower_mark_eV": -6.8, "upper_mark_eV": -0.8}, "Si 3p": {"electrons_per_atom": 2.8, "centre_eV": -4.45, "lower_mark_eV": -6.6, "upper_mark_eV": -1.0}}, "states_at_the_fermi_level_per_eV_per_atom": 0.3, "mean_states_per_eV_per_atom_in_ranges_from_the_fermi_level": {"−1.5 to 0 eV": 0.25, "−0.3 to 0 eV": 0.24, "0 to 0.3 eV": 0.38, "0 to 1.5 eV": 0.43}, "shares_at_the_fermi_level_percent": {"Pt 5d": 25, "Ga 4p": 19, "Si 3p": 17, "Ba 5d": 14, "Ga 4s": 3, "the rest": 22}, "states_at_the_fermi_level_per_eV_per_atom_of_its_element": {"Ba 5d": 0.26, "Pt 5d": 0.15, "Ga 4s": 0.048, "Ga 4p": 0.33, "Si 3p": 0.31}}, "ground_state": {"method": "r²SCAN", "program": "our DFT code", "energy_above_hull_meV_per_atom": 77, "magnetic_order": "none"}, "notes_on_the_results": {"notes": ["Within 1.5 eV of the Fermi level the density of states, per eV and atom and averaged over about 0.1 eV, is highest (0.51) at +0.35 eV. Within 1.5 eV of the Fermi level it is lowest (0.17) at −0.50 eV."]}, "run_times": {"this_property": ["Our DFT code, r²SCAN single point with density of states, 2 runs (12 atoms, 294 k-points, 1,440-point k-mesh for the density of states): 47 to 60 s each on 16 vCPUs.", "Of these, the runs added for the analysis of the shells (methods run: r²SCAN) used 16 vCPU-minutes.", "Of these, the runs added for the analysis of the Fermi level (methods run: r²SCAN) used 13 vCPU-minutes.", "A calculation may also rest on runs that weren't added for it."]}}